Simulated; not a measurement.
{"formula": "IrSbTe", "space_group": "P2_13", "property": "doping limits", "method": {"name": "r²SCAN supercells of the charged native defects, at one k-point, corrected for their size, and set against HSE06's band edges", "program": "VASP 6.6.1, with our DFT code for the band edges and the permittivity, and pydefect 0.10.1 for the correction", "known_error": "Where two crystals' limits differed by 0.75 eV or more, the one with the lower value had reached the higher measured carrier density in 26 of 26 p-type pairs, mostly against three oxides, and 36 of 47 n-type ones, and in wide gaps the limits can be too hopeful by 0.7 eV or more."}, "notes": ["A limit is the Fermi level at which the first of these native defects costs nothing, and says nothing of whether a dopant dissolves or is shallow."], "caution": "Some of these results are doubtful; see the notes after them.", "values": {"host_band_gap_eV": 1.26, "p_type_limit_above_valence_band_eV": 0.24, "n_type_limit_below_conduction_band_eV": -0.18, "growth_for_these_limits": "the best for each doping"}, "structure": {"cell": {"a": 6.448}, "sites": [["Ir", "4a", 0.0021, 0.0021, 0.0021], ["Sb", "4a", 0.6268, 0.6268, 0.6268], ["Te", "4a", 0.3749, 0.3749, 0.3749]], "relaxed_in": "r²SCAN", "starting_structure": "a calculated one from the Materials Project"}, "ground_state": {"method": "r²SCAN", "program": "our DFT code", "energy_above_hull_meV_per_atom": 0, "magnetic_order": "none"}, "notes_on_the_results": {"notes": ["The limits are from vacancies of Ir, Sb and Te; interstitial Ir, Sb and Te; the antisites Ir on Sb, Ir on Te, Sb on Ir, Sb on Te, Te on Ir and Te on Sb. Net charges are in brackets, with any spin. The elements' usual charges are no guide here, so each is taken with its electrons paired at growing charges of both signs, up to one that is too great for it, and beyond 4 only as far as its ions' full charges lead. Unpaired electrons are tried where one of those states has a level for them. A listed state needn't be the defect's stable one anywhere in the gap, and at a high charge may include carriers that the host traps beside it. A defect that rebuilds its bonds in a way that wasn't calculated may cost less, which would make a limit too hopeful. The supercell has 48 atoms, and its images lie 11.2 Å apart. There, at one mean-value k-point, away from Γ, VASP relaxed 164 defect structures with PBEsol, and then, with r²SCAN, each defect's best at each charge that it held. A relaxation stops, often at its first step in the second functional, once it is predicted to gain under 4 meV more in the first or 8 meV in the second, and that gain is counted. One that runs out of steps may have up to 50 meV left. The size correction (after Kumagai and Oba) uses a static permittivity of 23.", "Aligned by the mean electrostatic potential, HSE06's valence-band top lies 0.24 eV below r²SCAN's, and its conduction-band bottom 0.09 eV above r²SCAN's, whose gap is 0.93 eV with the supercell's settings. These values leave out spin–orbit coupling, which narrows the ground state's gap by 0.03 eV. The chemical potentials are bounded by the crystal's competing phases, calculated in our DFT code with r²SCAN at 0 K. Any lower form of its own formula is ignored.", "p-type limit: 0.24 eV, counted from the valence-band top into the gap. With the Fermi level there, Te on Sb (+) costs nothing. By HSE06's edges that is too near the edge to tell whether p-type doping is hindered. This is in the growth that favours p-type doping most, with chemical potentials, counted from the elements at 0 K, of 0.00 eV for Ir, −0.65 eV for Sb and −0.79 eV for Te, in equilibrium with elemental Ir and solid IrSb₂ from the Materials Project.", "In that growth, with the Fermi level at the valence-band top, the formation energies, in the order in which the donors would pin it, are −0.24 eV for Te on Sb (+), 3.45 eV for Sb on Ir (5+, spin 1/2), 2.93 eV for Sb on Ir (4+), 3.06 eV for Ir on Sb (4+), 2.56 eV for Sb on Ir (3+, spin 1/2), 4.48 eV for Ir on Te (5+), 3.60 eV for interstitial Ir (4+, spin 1/2), 3.60 eV for Te on Ir (4+, spin 1/2), 2.89 eV for Ir on Te (3+), 2.91 eV for interstitial Ir (3+), 4.91 eV for interstitial Sb (5+), 3.09 eV for the Ir vacancy (3+), 2.11 eV for Ir on Sb (2+, spin 1), 3.23 eV for Te on Ir (3+), 2.22 eV for the Te vacancy (2+), 2.31 eV for Sb on Ir (2+), 2.45 eV for Ir on Te (2+, spin 1/2), 5.06 eV for interstitial Sb (4+, spin 1/2), 5.31 eV for interstitial Te (4+), 3.99 eV for the Sb vacancy (3+), 3.07 eV for Te on Ir (2+, spin 1/2), 3.09 eV for interstitial Ir (2+, spin 1/2), 4.86 eV for interstitial Sb (3+), 3.26 eV for the Ir vacancy (2+, spin 1/2), 3.65 eV for the Sb vacancy (2+, spin 1/2), 6.17 eV for interstitial Te (3+, spin 1/2), 2.11 eV for Ir on Sb (+, spin 1/2), 2.17 eV for Ir on Te (+, spin 1), 2.65 eV for the Te vacancy (+, spin 1/2), 2.94 eV for the Sb vacancy (+), 3.21 eV for Sb on Ir (+, spin 1/2), 6.62 eV for interstitial Te (2+), 3.54 eV for interstitial Ir (+), 3.54 eV for the Ir vacancy (+), 3.57 eV for Te on Ir (+) and 6.78 eV for interstitial Sb (+). Where a defect costs more at a greater charge, by these energies it never takes that charge with the Fermi level in the gap. Te on Sb (+) has 3 Ir at 2.65 Å and 1 Te at 2.83 Å, where Sb had 3 Ir at 2.66 Å and 1 Te at 2.81 Å.", "n-type limit: −0.18 eV, counted from the conduction-band bottom into the gap, and so inside the band. Only with the Fermi level there would Sb on Te (−) cost nothing. By HSE06's edges that is too near the edge to tell whether n-type doping is hindered. This is in the growth that favours n-type doping most, with chemical potentials, counted from the elements at 0 K, of −0.71 eV for Ir, −0.56 eV for Sb and −0.16 eV for Te, in equilibrium with solid IrTe₂ from the Materials Project and solid IrTe₃ (structure by analogy).", "In that growth, with the Fermi level at the conduction-band bottom, the formation energies, in the order in which the acceptors would pin it, are 0.18 eV for Sb on Te (−), 1.82 eV for the Ir vacancy (3−), 1.87 eV for the Ir vacancy (2−, spin 1/2), 4.05 eV for the Sb vacancy (4−, spin 1/2), 3.50 eV for the Sb vacancy (3−, spin 1), 3.31 eV for the Sb vacancy (2−, spin 3/2), 5.33 eV for interstitial Ir (3−), 3.79 eV for the Te vacancy (2−), 2.26 eV for the Ir vacancy (−, spin 1), 5.05 eV for interstitial Ir (2−, spin 1/2), 3.02 eV for Ir on Te (−), 3.41 eV for the Sb vacancy (−, spin 1), 3.70 eV for the Te vacancy (−, spin 1/2), 4.65 eV for interstitial Ir (−) and 8.19 eV for interstitial Sb (−). Where a defect costs more at a greater charge, by these energies it never takes that charge with the Fermi level in the gap. Sb on Te (−) has 3 Ir at 2.69 Å and 1 Sb at 2.78 Å, where Te had 3 Ir at 2.69 Å and 1 Sb at 2.81 Å.", "The Te vacancy (4+), the Te vacancy (3+), Ir on Sb (3+), Ir on Te (4+), Sb on Te (+), Te on Sb (3+) and Te on Sb (2+) are left out, since each doesn't hold that charge here, and takes electrons from the valence band or from distant atoms. Interstitial Sb (2+), the Sb vacancy (5−), the Te vacancy (4−), the Te vacancy (3−), interstitial Sb (3−), interstitial Sb (2−), interstitial Te (2−), interstitial Te (−), Ir on Sb (2−), Ir on Sb (−), Ir on Te (3−), Ir on Te (2−), Sb on Ir (2−), Sb on Ir (−), Sb on Te (3−), Sb on Te (2−), Te on Ir (−) and Te on Sb (−) are left out, since each doesn't hold that charge here, and gives electrons to the conduction band or to distant atoms. Whether a defect holds a charge was tested only in PBEsol or r²SCAN, so a state that is left out might be held with the Fermi level between r²SCAN's band edge and HSE06's. The n-type limit lies beyond r²SCAN's own band edge, so such a state could pin the Fermi level sooner. A hole or an electron in a wide orbital that is made of a band's own states is taken to move with that band's edge from r²SCAN to HSE06. The formation energies above include that change, which is 0.48 eV for the Ir vacancy (+), 0.48 eV for the Ir vacancy (3+), 0.48 eV for the Ir vacancy (2+, spin 1/2), 0.96 eV for the Sb vacancy (3+), 0.72 eV for the Sb vacancy (2+, spin 1/2), 0.48 eV for interstitial Ir (4+, spin 1/2), 0.19 eV for interstitial Sb (+), 0.48 eV for Ir on Sb (4+), 0.48 eV for Ir on Te (3+), 1.45 eV for Ir on Te (5+), 0.24 eV for Ir on Te (2+, spin 1/2), 0.48 eV for Sb on Ir (4+), 0.24 eV for Sb on Ir (3+, spin 1/2), 0.09 eV for Sb on Ir (+, spin 1/2), 0.72 eV for Sb on Ir (5+, spin 1/2), 0.48 eV for Te on Ir (3+), 0.72 eV for Te on Ir (4+, spin 1/2), 0.19 eV for the Ir vacancy (3−), 0.09 eV for the Sb vacancy (−, spin 1), 0.28 eV for the Sb vacancy (3−, spin 1), 0.19 eV for the Sb vacancy (2−, spin 3/2), 0.37 eV for the Sb vacancy (4−, spin 1/2), 0.19 eV for the Te vacancy (2−), 0.09 eV for the Te vacancy (−, spin 1/2), 0.19 eV for interstitial Ir (3−), 0.09 eV for interstitial Ir (2−, spin 1/2) and 0.19 eV for interstitial Sb (−).", "Another form of this crystal is 4 meV per atom lower, so this one may be unstable to a distortion that this supercell can't hold.", "The remaining notes are on the crystal's structure and ground state.", "Without spin–orbit coupling, a narrow gap in r²SCAN of a compound of Sb, Te, Hg or Tl can be too wide as well as too narrow."]}, "run_times": {"this_property": ["Our DFT code, r²SCAN single point (12 atoms, 32 k-points): 9 s on 4 vCPUs (AMD EPYC).", "Our DFT code, HSE06 single point with band energies (12 atoms, 54 k-points, bands at 3 k-points): 92 s on 16 vCPUs (AMD EPYC).", "Our DFT code, r²SCAN single point with band energies (12 atoms, 5×5×5 k-mesh, bands at 4 k-points): 13 s on 4 vCPUs (AMD EPYC).", "Our DFT code, r²SCAN DFPT Γ-point phonons, permittivity and Born charges with their ground state (12 atoms, 5×5×5 k-mesh, further k-points of its own for the field's response): 53 s on 16 vCPUs (AMD EPYC).", "pydefect, finite-size charge corrections, 229 runs: 2 to 4 s each on 4 vCPUs, summing to 10 min.", "Its runs, timed or not, include those on the perfect crystal, and any on an element, but not those behind its hull of competing phases."]}}